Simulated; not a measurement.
{"formula": "GeF3", "space_group": "R-3", "property": "band gap under pressure", "method": {"name": "r²SCAN, from cells of slightly less and more volume with the shape and atoms relaxed, at 0 K", "program": "dft", "known_error": "In our tests of r²SCAN on nine mostly stiff crystals without moments, the gap's dE/d ln V was on average 1.0 eV from the measured one and its dE/dP 7 meV per GPa, though a soft crystal's error per GPa can be many times that."}, "notes": ["The remaining notes are on the crystal's structure and ground state.", "The gap of a halide in r²SCAN is typically 25 to 35% too narrow, by our tests."], "caution": "Some of these results are doubtful; see the notes after them.", "values": {"gap_slope_with_pressure_meV_per_GPa": 76.1, "gap_slope_with_log_volume_eV": -1.41, "least_direct_gap_slope_with_log_volume_eV": -0.23, "hydrostatic_bulk_modulus_GPa": 18.5}, "structure": {"cell": {"a": 5.156, "c": 14.161}, "sites": [["Ge", "3a", 0, 0, 0], ["Ge", "3b", 0, 0, 0.5], ["F", "18f", 0.0084, 0.2897, 0.0738]], "relaxed_in": "r²SCAN", "starting_structure": "a calculated one from the Open Quantum Materials Database"}, "ground_state": {"method": "r²SCAN", "program": "dft", "energy_above_hull_meV_per_atom": 14, "band_gap_eV": 4.8, "magnetic_order": "none"}, "notes_on_the_results": {"notes": ["With 2% less and more volume (steps of 0.02 in ln V), and the shape and atoms relaxed, the pressure changes by +0.40 and −0.34 GPa, which is a bulk modulus of 18.5 GPa. Each 1% of volume changes a by 0.53% and c by −0.06%.", "The r²SCAN gap changes by +28 meV when squeezed and by −29 meV when stretched, so dE/d ln V is −1.41 eV and dE/dP is 76.1 meV per GPa.", "The least direct gap changes by +5 meV when squeezed and by −4 meV when stretched, so its dE/d ln V is −0.23 eV and its dE/dP is 12.3 meV per GPa.", "A slope of under 1 eV in the volume is within the method's error, so even its sign is unsure.", "The remaining notes are on the crystal's structure and ground state.", "The crystal's relaxation began in space group P-1 with 8 atoms in the primitive cell, and ended within 0.03 Å of the higher symmetry of space group R-3."]}, "run_times": {"this_property": ["r²SCAN relaxation in a fixed cell, 9 runs (8 atoms, 7×7×7 k-mesh): from 9 s (1 step) to 40 s (5 steps) on 16 vCPUs (Intel Xeon), summing to 3.3 min.", "r²SCAN single point with band energies, 3 runs (8 atoms, 100 k-points, bands at 157 k-points): 16 s each on 4 vCPUs (Intel Xeon), summing to 48 s.", "Together these used 56 vCPU-minutes."]}}